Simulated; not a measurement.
{"fragment": "Zn", "formula": "Zn", "face": "Mo(110)", "about": "Part of a network of reactions for the thermal atomic layer deposition of Mo on itself. The slab was cut from the crystal at rev-vdW-DF2's lattice (a = 3.149 Å), and is 6.7 Å thick, with its lowest 50% of atoms held. In rev-vdW-DF2's tests of this slab with Cl, CO and an adatom, a finer k-mesh than the energies' moved an energy of adsorption by up to 0.03 eV (1.5%), a wider cell (where the site was the same) by 0.02 eV (0.8%), and more held layers by 0.02 eV (0.9%), where the percentages are of those energies' mean size. ", "method": "Plane-wave PAW DFT. rev-vdW-DF2 made the structures and vibrations, from starts that learned potentials proposed, and r²SCAN+rVV10, optB88-vdW and RPBE are single points on those structures. optB88-vdW is close kin to rev-vdW-DF2, so their agreement shows little, and RPBE has no dispersion, so it binds large fragments too weakly. A star marks what is adsorbed. Each fragment is alone in its cell on a clean face, where a film that grows is crowded and rough. Energies are electronic, with no zero-point energy unless they say so. The slab is Mo64, with its lowest 32 atoms held, in a cell of 1.12 nm² by 22.5 Å, with a dipole correction. Its k-mesh is 2×2 shifted for structures and 3×3 for energies, which are extrapolated from a Gaussian smearing of 0.2 eV. Each energy had a search for lower electronic states. rev-vdW-DF2's also tested for a magnet, and the other methods have spin only where it found one. Free molecules and solids were relaxed in rev-vdW-DF2 too, in cells and meshes of their own, and each method has one cutoff for them and the slab. Atoms count as bonded within 1.22 times the sum of their covalent radii plus 0.1 Å, and hollows of different stacking aren't told apart. Wavenumbers are with the slab held still, so by the reduced mass the stretch of a bond to one of its atoms is too low, by up to about half where that atom is much the lighter.", "search": "The learned potential PET-MAD relaxed 32 starts, which were made by docking it at random sites. Another learned potential relaxed 48 more starts. DFT relaxed 2 of the proposed structures.", "known_errors": ["Against 9 binding energies of H, O and small molecules on Ru, Rh and Ir, derived from measurements, the mean absolute error was 0.33 eV (29% of the mean size) in rev-vdW-DF2, 0.49 (43%) in r²SCAN+rVV10, 0.33 (29%) in optB88-vdW and 0.29 (25%) in RPBE. In rev-vdW-DF2, all of them were too strong. RPBE's error is mostly that of NH₃ and two alkanes, which it binds too weakly or not at all. In rev-vdW-DF2, 7 differences between them of over 0.2 eV (0.61 on average) were 25% off, and 100% had the right sign. So rev-vdW-DF2 missed our pass mark (0.2 eV and 25%, with differences under 50% off and 85% right in sign). Trends between faces are barely tested. No measured case had a halogen, a precursor or a large ligand, or was on Mo or a compound.", "A random 75 early fragments were searched again, about three times as hard and from another seed. In rev-vdW-DF2 that found a state over 0.1 eV lower (3% of a mean formation energy) in 6 of them, by at most 0.8 eV. The larger ones among them had had about 50 to 65 starts on PET-MAD, where later ones have 112."], "adsorption_energy_eV": {"reaction": "Zn(g) → Zn*", "rev-vdW-DF2": -1.49, "r²SCAN+rVV10": -1.9, "optB88-vdW": -1.45, "RPBE": -1.11, "range": "0.79 eV, 53% of their mean size (0.45 eV without RPBE)", "signs": "agree"}, "formation_energy_eV": {"reaction": "Zn(solid) → Zn*", "rev-vdW-DF2": -0.39, "r²SCAN+rVV10": -0.22, "optB88-vdW": -0.4, "RPBE": -0.39, "range": "0.18 eV, 51% of their mean size (0.18 eV without RPBE)", "signs": "agree"}, "desorption": {"about": "Whole, by detailed balance with an ideal gas, assuming that every collision sticks with no barrier, on 15 sites a nm². It may react sooner. The adsorbate's atoms vibrate harmonically on a rigid slab, with imaginary modes and those under 50 cm⁻¹ raised to that, which understates the entropy of what is loosely bound.", "°C": [200, 300, 400], "rev-vdW-DF2_zero_point_change_on_adsorbing_eV": 0.02, "free_energy_of_adsorption_at_10_Pa_eV": {"rev-vdW-DF2": [-0.53, -0.34, -0.14], "r²SCAN+rVV10": [-0.95, -0.75, -0.55], "optB88-vdW": [-0.5, -0.3, -0.11], "RPBE": [-0.16, 0.04, 0.23]}, "log10_rate_constant_per_s": {"rev-vdW-DF2": [-1.7, 1.0, 2.9], "r²SCAN+rVV10": [-6.1, -2.6, -0.2], "optB88-vdW": [-1.3, 1.3, 3.1], "RPBE": [2.3, 4.3, 5.7], "range": [8.4, 6.9, 5.9], "range_without_RPBE": [4.8, 3.9, 3.3]}}, "in_rev-vdW-DF2": {"bonded": "Zn to 4 Mo", "bonds_to_the_slab_Å": {"Zn1–Mo(s)": [2.62, 2.62, 2.99, 3.0]}, "bader_charge_e": -0.06, "work_function_eV": {"clean": 4.84, "with_it": 4.66}, "d_band_centre_of_the_bonded_atoms_when_clean_eV": -0.21, "largest_move_of_a_slab_atom_Å": 0.05, "wavenumbers_cm-1": "36 99 153", "structure_Å": "Zn1 0.00 0.00 2.04; Mo(s) -1.82 1.29 0.04; Mo(s) -0.94 -1.32 -0.02; Mo(s) 0.93 1.32 -0.02; Mo(s) 1.82 -1.29 0.04"}, "run_times": ["a search for a fragment's poses with the learned potential PET-MAD (65 atoms): 49 s on 16 vCPUs (AMD EPYC).", "relaxations with a learned potential, and not DFT (65 atoms): 4 s on one shared H100.", "rev-vdW-DF2 relaxation of a slab, 3 runs (64 to 65 atoms): 29 to 90 s each on 16 vCPUs (AMD EPYC).", "rev-vdW-DF2 single point on a slab, with a search for lower electronic states, 3 runs (64 to 65 atoms): 19 to 348 s each on 16 vCPUs (AMD EPYC).", "r²SCAN+rVV10 single point on a slab, with a search for lower electronic states, 2 runs (64 to 65 atoms): 123 to 222 s each on 16 vCPUs (AMD EPYC).", "optB88-vdW single point on a slab, with a search for lower electronic states, 2 runs (64 to 65 atoms): 37 to 54 s each on 16 vCPUs (AMD EPYC).", "RPBE single point on a slab, with a search for lower electronic states, 2 runs (64 to 65 atoms): 32 to 45 s each on 16 vCPUs (AMD EPYC, Intel Xeon).", "rev-vdW-DF2 force constants of an adsorbate by finite differences in the DFT code (65 atoms): 125 s on 16 vCPUs (AMD EPYC)."]}